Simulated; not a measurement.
{"formula": "In2TiF6", "space_group": "C2/m", "property": "phonon spectrum", "method": {"name": "harmonic phonons by finite displacements in r²SCAN+U+rVV10", "program": "Our DFT code for the forces and phonopy 4.13 for the interpolation, with our own scripts for the force constants and sums", "known_error": "In our tests of r²SCAN, 11 of 136 crystals with a measured structure had an imaginary mode, and in 7 crystals whose lowest mode was at 20i to 73i cm⁻¹, VASP's lay within 9 cm⁻¹ of it."}, "notes": ["The LO–TO splitting is from Born charges and ε∞ found by perturbation theory in our DFT code with r²SCAN+U.", "The optical frequencies at Γ are without the shift of the longitudinal modes.", "The zone's boundary is listed only where a wave doubles the cell.", "A negative frequency is an imaginary one.", "Wavevectors q are in the reciprocal axes of the conventional cell. After ≡ comes the shortest equivalent one.", "The remaining notes are on the crystal's structure and ground state.", "In our tests on five chlorides and bromides, the gap in r²SCAN with a U was up to 1.5 eV too narrow. We have tested no fluoride, whose gap may be several eV too narrow."], "caution": "Some of these results are doubtful; see the notes after them.", "values": {"has_imaginary_modes": true, "most_imaginary_frequency_cm-1": -16, "most_imaginary_at": "q = (0, 0, 1/4)", "highest_frequency_cm-1": 665, "optical_frequencies_at_gamma_cm-1": [-14, 52, 54, 62, 72, 85, 94, 95, 110, 125, 184, 196, 245, 257, 261, 266, 268, 296, 441, 457, 482, 526, 561, 594], "highest_longitudinal_frequency_at_gamma_cm-1": 665, "frequencies_at_zone_boundary_cm-1": {"q = (0, 0, 1/2)": [5, 21, 25, 30, 39, 52, 58, 79, 85, 91, 118, 121, 124, 187, 199, 244, 257, 257, 266, 276, 305, 450, 460, 483, 516, 596, 664], "q = (1/2, 1/2, 1/2)": [12, 47, 49, 56, 62, 68, 78, 78, 82, 91, 109, 114, 121, 159, 190, 251, 255, 271, 283, 285, 288, 426, 477, 515, 536, 585, 586], "q = (1, 0, 0) ≡ (0, 1, 0)": [23, 46, 47, 54, 56, 64, 79, 86, 96, 102, 102, 105, 114, 138, 186, 240, 267, 269, 277, 284, 292, 450, 475, 487, 533, 562, 594], "q = (1, 0, 1/2)": [29, 38, 46, 57, 63, 78, 88, 88, 102, 102, 102, 107, 107, 136, 175, 240, 260, 267, 272, 284, 322, 442, 478, 490, 541, 542, 593], "q = (1/2, 1/2, 0)": [35, 48, 52, 52, 66, 66, 81, 85, 87, 89, 101, 116, 132, 162, 190, 249, 255, 261, 278, 284, 292, 429, 472, 517, 537, 587, 602]}, "dispersion_cm-1": {"(ζ, 0, 0)": {"ζ = 0": [-14, 0, 0, 0, 51, 62, 72, 79, 94, 95, 110, 115, 125, 184, 197, 245, 261, 262, 266, 268, 296, 441, 457, 526, 544, 594, 596], "ζ = 5/12*": [-40, 44, 52, 56, 63, 63, 72, 80, 91, 92, 104, 110, 123, 169, 194, 245, 258, 274, 277, 278, 294, 440, 442, 536, 552, 578, 595], "ζ = 1/2*": [-37, 51, 54, 56, 65, 66, 69, 79, 88, 92, 108, 110, 122, 163, 192, 244, 258, 275, 280, 280, 294, 439, 441, 537, 552, 570, 595], "ζ = 1": [23, 46, 47, 54, 56, 64, 79, 86, 96, 102, 102, 105, 114, 138, 186, 240, 267, 269, 277, 284, 292, 450, 475, 487, 533, 562, 594]}, "(0, ζ, 0)": {"ζ = 0": [-14, 0, 0, 0, 51, 53, 62, 85, 94, 95, 110, 124, 160, 189, 196, 250, 257, 261, 266, 268, 296, 441, 457, 482, 561, 594, 648], "ζ = 1/12*": [-15, 2, 9, 15, 52, 54, 62, 85, 95, 95, 110, 123, 158, 188, 196, 251, 256, 260, 266, 268, 296, 443, 456, 482, 560, 593, 648], "ζ = 1/2*": [7, 49, 50, 51, 55, 62, 66, 81, 95, 95, 105, 115, 133, 163, 187, 246, 259, 264, 271, 277, 293, 451, 473, 485, 538, 575, 626], "ζ = 1": [23, 46, 47, 54, 56, 64, 79, 86, 96, 102, 102, 105, 114, 138, 186, 240, 267, 269, 277, 284, 292, 450, 475, 487, 533, 562, 594]}, "(0, 0, ζ)": {"ζ = 0": [-14, 0, 0, 0, 51, 54, 62, 72, 94, 95, 110, 125, 135, 184, 221, 245, 257, 261, 266, 268, 305, 441, 457, 482, 526, 594, 665], "ζ = 1/6*": [-17, 5, 15, 20, 47, 56, 60, 74, 92, 94, 110, 124, 132, 184, 216, 245, 256, 260, 266, 271, 305, 443, 457, 482, 524, 594, 665], "ζ = 1/4": [-16, 13, 18, 28, 43, 57, 57, 75, 91, 93, 112, 124, 129, 185, 210, 245, 257, 259, 266, 272, 305, 445, 458, 482, 521, 595, 664], "ζ = 1/2": [5, 21, 25, 30, 39, 52, 58, 79, 85, 91, 118, 121, 124, 187, 199, 244, 257, 257, 266, 276, 305, 450, 460, 483, 516, 596, 664]}}, "density_of_states": {"bin_width_cm-1": 40, "percent_of_modes": [5, 20, 19, 5, 6, 0, 16, 6, 0, 0, 2, 5, 3, 5, 5, 1, 0], "percent_imaginary": 0.7}, "mean_frequency_cm-1": null, "zero_point_energy_meV_per_atom": null, "vibrational_entropy_J_per_K_mol_atoms": null, "isochoric_heat_capacity_J_per_K_mol_atoms": null}, "structure": {"cell": {"a": 6.455, "b": 7.34, "c": 6.863, "beta": 110.77}, "sites": [["In", "4i", 0.3517, 0, 0.673], ["Ti", "2a", 0, 0, 0], ["F", "4i", 0.3006, 0, 0.018], ["F", "8j", 0.0617, 0.1777, 0.2073]], "relaxed_in": "r²SCAN+U+rVV10 (U = 1.4 eV on Ti)", "starting_structure": "a calculated one from the Alexandria database"}, "ground_state": {"method": "r²SCAN+U+rVV10", "program": "our DFT code", "energy_above_hull_meV_per_atom": 29, "magnetic_order": "none"}, "notes_on_the_results": {"notes": ["The force constants are from frozen waves at 6 distinct wavevectors, on a superlattice that is at least 9 Å across. One more wave was calculated, where the interpolation was imaginary. 2 further waves were calculated apart, and the interpolation doesn't use them.", "There are imaginary modes at 2 of the 9 wavevectors that were calculated. The lowest calculated mode is 16i cm⁻¹ at q = (0, 0, 1/4). It has 82% of its kinetic energy on F and 15% on In. F moves furthest. So the crystal would probably distort at 0 K, unless zero-point motion prevents it. Heat can make such a structure stable, which harmonic phonons can't show. The interpolation between the waves goes down to 44i cm⁻¹, which may be its own error.", "At q = (1/2, 0, −1/4) it gave 37i, and a frozen wave 16.", "The sums over the modes don't count as values, since they need every mode to be real. With every imaginary mode, which is 0.7% of all, taken as a real one of the same size, the sums over the zone give a mean frequency of 225 cm⁻¹, a zero-point energy of 41.8 meV per atom, and at 298 K an entropy of 34.2 and a heat capacity of 21.8 J/(K·mol of atoms). The lowest gap in the spectrum runs from 221 to 239 cm⁻¹.", "The dispersion's lines are in the reciprocal axes of the conventional cell, and run from Γ up to the wave that doubles the primitive cell. A point with * is interpolated, which is least sure for the lowest branches, and can make a real mode imaginary. At ζ = 0 the longitudinal modes have their shift for that direction. On a superlattice under 10 Å across, a low mode with * can be off by half or more, as one was in our test of HfVGe. A mode with * that lies below the lowest calculated one may be the interpolation's own error. Here the interpolation may well make the lowest modes too soft.", "The remaining notes are on the crystal's structure and ground state.", "An estimate puts this formula's other structure higher. It rests on a stored DFT result in our DFT code's r²SCAN+U, shifted by a fit to the scale of our DFT code's r²SCAN+U+rVV10. Only the shift depends on a structure that a learned potential relaxed."]}, "run_times": {"this_property": ["Our DFT code, r²SCAN+U+rVV10 single point, 3 runs (9 atoms): from 10 s to 13 s (both of those: 192 k-points) on 4 vCPUs (AMD EPYC), summing to 35 s.", "Our DFT code, r²SCAN+U+rVV10 single point, 100 runs: from 6 s (9 atoms, 192 k-points) to 60 s (54 atoms, 30 k-points) on 16 vCPUs, summing to 31 min.", "Our DFT code, r²SCAN+U DFPT permittivity and Born charges with their ground state (9 atoms, 96 k-points, further k-points of its own for the field's response): 32 s on 16 vCPUs (AMD EPYC).", "phonopy, phonon spectrum and thermal properties from given force constants (9 atoms): 4 s on 4 vCPUs (AMD EPYC).", "phonopy, phonon density of states from given force constants (9 atoms): 2 s on 4 vCPUs (AMD EPYC).", "phonopy, phonon dispersion from given force constants (9 atoms): 2 s on 4 vCPUs (AMD EPYC).", "Together these used 8.5 vCPU-hours."]}}